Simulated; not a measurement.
{"formula": "AgBiCuO4", "space_group": "Imma", "property": "relaxed structure and formation energy", "method": {"name": "r²SCAN+U (U = 3 eV on Cu)", "program": "dft", "known_error": "On oxides, oxysalts and halides of mono- and divalent Cu in our tests, each left out of the fit of its elements' energies, it missed measured formation enthalpies by 0.02 eV per atom on average. Its competing phases and elements may have used any of our builds. Put on one zero, their energies agreed within 0.13 meV per atom in nine of ten, but about one magnetic run in fifty ended in another state."}, "notes": ["A learned potential took the relaxation's first steps, and DFT finished it. No distortion of lower symmetry was looked for, except any that an order of spins or orbitals brings, so the crystal may be unstable against one.", "The values with spin–orbit coupling rest on a further run, with no atom moved and the spins started along c. All the others leave it out. In our tests on four compounds of Pb, formation energies lay 0.12 eV per atom below measured enthalpies on average without the coupling, and 0.03 below with it.", "The hull is built from a list of measured and predicted phases of these elements, in the same method. Most of those were relaxed by a learned potential and then loosely by DFT, which in a few left the potential's cell as it was.", "The energies of the metals with a U, and of O₂, F₂ and Cl₂, each have a shift that is fitted to measured formation enthalpies.", "A label such as O1 counts that element's sites, in the structure's order.", "The formation energy is relative to fcc Ag, rhombohedral Bi, Cu's fitted energy and O₂'s fitted energy.", "Our list of phases has no other structure of this formula, so none was compared.", "r²SCAN+U can choose the wrong magnetic order, or give one to a crystal that really has none."], "caution": "Some of these results are doubtful; see the notes after them.", "values": {"formation_energy_eV_per_atom": -0.751, "energy_above_hull_meV_per_atom": 61, "band_gap_eV": 0.0, "states_at_fermi_level_per_eV_per_atom": 0.07, "unenhanced_sommerfeld_coefficient_mJ_per_K2_per_mol_of_atoms": 0.17, "density_g_per_cm3": 7.72, "volume_Å3_per_atom": 13.66, "magnetic_order": "ferromagnetic", "kind_of_order_is_decided_in_this_method": false, "net_moment_μB_per_formula_unit": 1.01, "formation_energy_with_spin_orbit_eV_per_atom": -0.685, "band_gap_with_spin_orbit_eV": 0.0, "states_at_fermi_level_with_spin_orbit_per_eV_per_atom": 0.08, "dimensions_of_bonding": 3, "is_polar": false, "nearest_neighbours_Å": {"Cu–O": 1.99, "Bi–O": 2.15, "Ag–O": 2.25}, "neighbours": {"Ag": "4 O (2 at 2.25 and 2 at 2.30 Å) and 2 Ag at 3.20 Å [AgO₄, with angles of 82, 112 and 122°]", "Bi": "6 O at 2.15 Å [BiO₆ octahedron, angles 80 to 100°]", "Cu": "6 O (4 at 1.99 and 2 at 2.65 Å) [CuO₄ square, angles 82 to 98°]", "O1": "2 Cu at 1.99 Å, 1 Bi at 2.15 Å and 1 Ag at 2.25 Å", "O2": "2 Bi at 2.15 Å, 1 Ag at 2.30 Å and 1 Cu at 2.65 Å"}, "shortest_distances_of_other_pairs_Å": {"Cu–Cu": 2.89, "Bi–Bi": 3.27, "Bi–Cu": 3.34, "Ag–Bi": 3.61, "Ag–Cu": 3.64}, "lowest_mixture_of_other_formulas": [{"formula": "BiO2", "space_group": "C2/c", "share_of_atoms": 0.429, "formation_energy_eV_per_atom": -1.199, "structure_is_from": "the Materials Project"}, {"formula": "AgO", "space_group": "P2_1/c", "share_of_atoms": 0.286, "formation_energy_eV_per_atom": -0.23, "structure_is_from": "the Materials Project"}, {"formula": "CuO", "space_group": "C2/c", "share_of_atoms": 0.286, "formation_energy_eV_per_atom": -0.813, "structure_is_from": "the Materials Project"}], "energy_above_that_mixture_meV_per_atom": 61}, "structure": {"cell": {"a": 5.777, "b": 6.542, "c": 10.123}, "sites": [["Ag", "4e", 0, 0.25, 0.6824], ["Bi", "4a", 0, 0, 0], ["Cu", "4c", 0.25, 0.25, 0.25], ["O", "8h", 0, 0.051, 0.2095], ["O", "8i", 0.2395, 0.25, 0.9887]], "relaxed_in": "r²SCAN+U (U = 3 eV on Cu)", "before_relaxation": {"source": "a calculated one from the Alexandria database", "space_group": "Imma", "cell": {"a": 5.851, "b": 6.667, "c": 10.311}, "sites": [["Ag", "4e", 0, 0.25, 0.6844], ["Bi", "4a", 0, 0, 0], ["Cu", "4c", 0.25, 0.25, 0.25], ["O", "8h", 0, 0.0592, 0.2157], ["O", "8i", 0.2421, 0.25, 0.9833]]}}, "notes_on_the_results": {"notes": ["The states at the Fermi level are averaged over about 0.1 eV. Its bands overlap so little that this average may be what gives it most of them, so they and the Sommerfeld coefficient are only rough.", "Another state ties with parallel spins, which are shown by convention.", "Through its 4 O, Ag shares corners with 6 Bi and 6 Cu. Through its 6 O, Bi shares edges with 2 Bi and 4 Cu, and corners with 6 Ag. Through its 6 O, Cu shares edges with 4 Bi and 2 Cu, and corners with 6 Ag.", "The magnetic order is undecided, since the lowest states are too close to rank with confidence.", "Occupations of the d shells' natural orbitals, out of 1 for each spin, with U = 3 eV on Cu: Cu, majority 1.00 × 2, 0.99 × 3 and minority 1.00, 0.99 × 2, 0.98, 0.37.", "The electrons with a U may settle in several states, and this is the lowest that a search found in this cell.", "It has no gap, as the valence and conduction bands overlap, by at least 0.16 eV.", "With spin–orbit coupling it has no gap, as the valence and conduction bands, of both spins together, overlap by at least 0.13 eV. Without it there is none, as they overlap by at least 0.13 eV. The two overlaps come from different k-points, so a change in them needn't all be the coupling's.", "The crystal comes out as a metal with its U, which suits insulators: a U favours moments, and an order of charges or orbitals that would open a gap can be missed."]}, "run_times": {"relaxation_and_ground_state": ["The learned potential PET-MAD, first guess at the structure, which DFT may not use (14 atoms): 10 s on 4 vCPUs (AMD EPYC).", "r²SCAN+U single point, 8 runs (14 atoms): from 11 s (32 k-points, spin-polarised, light settings) to 21 s (180 k-points, spin-polarised, light settings) on 4 vCPUs (AMD EPYC), summing to 2.0 min.", "r²SCAN+U single point, 13 runs (spin-polarised): from 11 s (14 atoms, 6×6×6 k-mesh, light settings) to 38 s (28 atoms, 240 k-points) on 16 vCPUs (AMD EPYC), summing to 4.8 min.", "r²SCAN+U search for the lowest filling of the orbitals, 2 runs (14 atoms, 16 k-points, spin-polarised, light settings): 11 to 49 s each on 4 vCPUs (AMD EPYC).", "r²SCAN+U relaxation (14 atoms, 240 k-points, spin-polarised, 6 steps): 26 s on 16 vCPUs (AMD EPYC).", "r²SCAN+U single point with band energies, 3 runs (14 atoms, 480 k-points, spin-polarised): from 24 s (bands at 27 k-points) to 45 s (bands at 631 k-points) on 16 vCPUs (AMD EPYC), summing to 1.7 min.", "r²SCAN+U single point with density of states (14 atoms, 5×5×5 k-mesh, 10×10×10 k-mesh for the density of states, spin-polarised): 11 s on 16 vCPUs (AMD EPYC).", "r²SCAN+U+SOC single point with density of states (14 atoms, 5×5×5 k-mesh, 10×10×10 k-mesh for the density of states): 62 s on 16 vCPUs (AMD EPYC).", "r²SCAN+U+SOC single point with band energies (14 atoms, 5×5×5 k-mesh, bands at 16 k-points): 28 s on 16 vCPUs (AMD EPYC).", "Together these used 2.5 vCPU-hours."]}}